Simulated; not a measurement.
{"formula": "Cr2BeB2", "space_group": "P4/mbm", "property": "magnetic ground state among collinear orders", "method": {"name": "r²SCAN", "program": "dft", "known_error": "On metals of V to Ni other than oxides and halides in our tests, it told rightly whether a magnet has a net moment or is an antiferromagnet in 82 of 96, made strong magnets' net moments 14% too large on average, and gave moments to 13 of 22 that have no magnetic order. Its competing phases and elements may have used any of our builds. Put on one zero, their energies agreed within 0.13 meV per atom in nine of ten, but about one magnetic run in fifty ended in another state."}, "notes": ["The moments are spins alone, and a site's is that within a sphere whose radius is about 0.4 of its atom's shortest bond.", "Moments that are too large can reverse the polarisation's sign, as they do in iron.", "In our tests r²SCAN made most magnetic metals' net moments too large, a few by over half. A weak moment can be several times too large, and even a large one may not be real."], "caution": "Some of these results are doubtful; see the notes after them.", "structure": {"cell": {"a": 5.295, "c": 2.944}, "sites": [["Cr", "4g", 0.1778, 0.6778, 0], ["Be", "2b", 0, 0, 0.5], ["B", "4h", 0.3837, 0.8837, 0.5]], "relaxed_in": "r²SCAN", "starting_structure": "a calculated one from the Open Quantum Materials Database"}, "values": {"magnetic_order": "ferromagnetic", "kind_of_order_is_decided_in_this_method": true, "net_moment_μB_per_formula_unit": 2.0, "magnetisation_T": 0.57, "site_moments_μB": {"Cr": 0.97, "Be": -0.04, "B": -0.06}, "spin_polarisation_at_fermi_level_percent": -97, "list_of_orders": [{"order": "parallel spins", "energy_meV_per_magnetic_atom": 0}, {"order": "spins opposed in none of the Cr–Cr pairs at 2.66 Å, none at 2.76 Å, half at 2.94 Å and none at 3.90 Å", "energy_meV_per_magnetic_atom": 65}, {"order": "spins opposed in all of the Cr–Cr pairs at 2.66 Å, half at 2.76 Å, all at 2.94 Å and none at 3.90 Å", "energy_meV_per_magnetic_atom": 71}, {"order": "spins opposed in all of the Cr–Cr pairs at 2.66 Å, half at 2.76 Å, all at 2.94 Å and all at 3.90 Å", "energy_meV_per_magnetic_atom": 74}]}, "ground_state": {"method": "r²SCAN", "program": "dft", "energy_above_hull_meV_per_atom": 0}, "notes_on_the_results": {"notes": ["By their coarse meshes of k-points, the list's energies can be several meV off.", "The polarisation is averaged over about 0.1 eV, and is negative since it favours the minority spin.", "This is the lowest state found from 17 collinear starts. The list's distances and energies, per Cr, are from rougher runs with fewer k-points, on the structure relaxed from parallel spins. With the two compared states relaxed and with the full k-points, the best other state (spins opposed in all of the pairs at 2.66 Å, half at 2.76 Å, all at 2.94 Å and none at 3.90 Å) lies 65 meV per Cr higher. The list leaves out further states, from +75 up.", "The majority spin has a gap of 0.17 eV, with the Fermi level within 0.05 eV of its upper edge."]}}